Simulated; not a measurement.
{"formula": "EuPd2Si2", "space_group": "I4/mmm", "property": "magnetic ground state among collinear orders", "method": {"name": "r²SCAN", "program": "dft", "known_error": "On compounds whose moments are Eu's in our tests, it told rightly whether a magnet has a net moment or is an antiferromagnet in 40 of 65, gave a net moment to 25 of the 51 antiferromagnets, and gave moments to all 6 that have no magnetic order. Its competing phases and elements may have used one too. Put on one zero, their energies agreed within 0.13 meV per atom in nine of ten, but about one magnetic run in fifty ended in another state."}, "notes": ["The moments are spins alone, and a site's is that within a sphere whose radius is about 0.4 of its atom's shortest bond.", "r²SCAN puts Eu's filled 4f levels too high, which narrows the gap of a compound of divalent Eu or closes it, and its volume can be 5% too small. It also binds trivalent Eu too weakly, by about 0.6 eV for each Eu atom beyond its usual error, in our test against measurement.", "r²SCAN can choose the wrong magnetic order in a metal."], "caution": "Some of these results are doubtful; see the notes after them.", "values": {"magnetic_order": "antiferromagnetic", "kind_of_order_is_decided_in_this_method": true, "net_moment_μB_per_formula_unit": 0.0, "site_moments_μB": {"Eu": [6.72, -6.72]}, "list_of_orders": [{"order": "spins opposed in none of the Eu–Eu pairs at 4.24 Å and all at 5.79 Å", "energy_meV_per_magnetic_atom": -17.0}, {"order": "the ground state's order (spins opposed in all of the Eu–Eu pairs at 4.24 Å and half at 5.79 Å)", "energy_meV_per_magnetic_atom": -17.0}, {"order": "spins opposed in half of the Eu–Eu pairs at 4.24 Å and half at 5.79 Å", "energy_meV_per_magnetic_atom": -5.1}, {"order": "parallel spins", "energy_meV_per_magnetic_atom": 0}]}, "structure": {"cell": {"a": 4.231, "c": 9.941}, "sites": [["Eu", "2a", 0, 0, 0], ["Pd", "4d", 0, 0.5, 0.25], ["Si", "4e", 0, 0, 0.3781]], "relaxed_in": "r²SCAN", "starting_structure": "a calculated one from the Materials Project"}, "measured": ["Measurements find no magnetic order, below a valence crossover near 160 K, down to 2 K, by magnetic susceptibility, on a single crystal (Wolf et al., arXiv:2210.12227, 2022)."], "ground_state": {"method": "r²SCAN", "program": "dft", "energy_above_hull_meV_per_atom": 0}, "notes_on_the_results": {"notes": ["By their coarse meshes of k-points, the list's energies can be several meV off.", "Learned potentials relaxed some other structures of this formula and put them higher, and DFT didn't calculate them, so one may still be lower.", "Spins are opposed in all of the Eu–Eu pairs at 4.23 Å and in half at 5.80 Å. The spins form alternating (110) layers, 3.0 Å apart.", "This is the lowest state found from four collinear starts. The list's distances and energies, per Eu, are from rougher runs with fewer k-points, on the structure relaxed from parallel spins. With the two compared states relaxed and with the full k-points, this state lies 16.3 meV per Eu below parallel spins."]}}